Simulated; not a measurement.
{"formula": "KC8", "space_group": "Fddd", "property": "Seebeck coefficient against doping and temperature", "of": {"carriers": "holes"}, "method": {"name": "Boltzmann equation at a constant relaxation time, on r²SCAN's bands with spin–orbit coupling", "program": "The DFT code and BoltzTraP2 26.3.1", "known_error": "In our tests on six undoped semimetals at 300 K, it had the wrong sign in four, and missed the measured coefficients by 9 to 177 μV/K. In later tests with the DFT code on ScAs and WSi₂, whose bands overlap by over 1 eV, it had the right signs, and missed their small coefficients by up to 7 μV/K. Our only test on a doped crystal whose bands overlap by over 0.1 eV in r²SCAN was Cu₃SbSe₄, which is really a semiconductor, and there it missed measured coefficients by up to 340 μV/K."}, "notes": ["Each mass is that of one parabolic band with as many holes and the same conductivity or Seebeck coefficient. Those are of the holes alone, and count the undoped crystal's own among them. The Seebeck mass is null where no such band was found.", "While one sign of carrier conducts, the coefficient depends on how the relaxation time changes with energy, and not on its length. The second set of values has scattering in proportion to the density of states, which in doped crystals missed measurements by more, nearly always falling short, and sometimes had the wrong sign. Among undoped semimetals it had the measured sign in CoSi, NbP, NbAs, TaAs and ScAs, but on r²SCAN's bands not in Fe₂VAl.", "Doping only moves the Fermi level in the static crystal's bands, which is crude at 10²¹ per cm³. Phonon drag and polarons are left out, and whether the crystal can be so doped or so heated isn't calculated."], "caution": "Some of these results are doubtful; see the notes after them.", "structure": {"origin_choice": 2, "cell": {"a": 4.952, "b": 8.578, "c": 21.233}, "sites": [["K", "8a", 0.125, 0.125, 0.125], ["C", "32h", 0.1249, 0.2917, 0.5012], ["C", "32h", 0.1248, 0.2917, 1]], "relaxed_in": "r²SCAN", "starting_structure": "a calculated one from the Materials Project"}, "values": {"seebeck_coefficient_microvolt_per_K": null}, "ground_state": {"method": "r²SCAN", "program": "dft", "energy_above_hull_meV_per_atom": 0, "magnetic_order": "none"}, "notes_on_the_results": {"notes": ["The interpolation misses further points by about 20 meV, which is more than our check allows. So the figures are only a guide, and aren't counted as this crystal's values.", "The undoped crystal's own electrons and holes change the coefficient by 10 μV/K or more up to 10²¹ per cm³ at 300 K, up to 10²¹ at 600 K and up to 10²¹ at 900 K, and the second set's often at heavier doping and lower temperature too. Those values, of which some even have their sign reversed, hang on the overlap, and on giving electrons and holes the same relaxation time. r²SCAN can close a real gap.", "The bands have an overlap of 2.92 eV, against an overlap of 2.69 eV without spin–orbit coupling. A narrow gap or an overlap can change much with the method, and these results with it.", "Within 0.3 eV of their top, the valence bands have maxima at the zone-boundary point k = (0, 1, 1) (one valley) and at the zone-boundary point k = (0.5, 0.5, 0.5) (2 valleys, 0.06 eV lower). Here k is in the reciprocal axes of the conventional cell. Valleys with a barrier of under 15 meV between them count as one.", "BoltzTraP2 interpolated the bands from 823 k-points that symmetry leaves distinct, and misses further points in and around the overlap by about 20 meV.", "If the real crystal has a gap, even HSE06 may leave it too narrow or closed, since the structure was relaxed without one, which can move the bonds that set it.", "The undoped values hang on the overlap, and the coefficient above all on the assumption that electrons and holes have the same relaxation time.", "The values without an axis are for grains of all orientations side by side. It can conduct under 5% as well along c as it does at best, so the coefficient there is of little use, and a few carriers of the other sign can set it.", "No doping that was calculated gives the coefficient the carriers' own sign, so they have no power factor."]}, "run_times": {"this_property": ["r²SCAN+SOC single point with band energies, 4 runs (18 atoms, 240 k-points): from 26 s (bands at 50 k-points) to 72 s (bands at 256 k-points) on 16 vCPUs (AMD EPYC), summing to 3.6 min.", "BoltzTraP2, band interpolation and Boltzmann transport (18 atoms, 10 bands, 823 irreducible k-points): 44 s on 4 vCPUs (AMD EPYC).", "BoltzTraP2, band interpolation and search for valleys (18 atoms, 10 bands, 823 irreducible k-points): 34 s on 4 vCPUs (AMD EPYC).", "Together these used 62 vCPU-minutes."]}}